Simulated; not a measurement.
{"formula": "Cs2Li2SiO4", "space_group": "P-1", "property": "band gap under pressure", "method": {"name": "r²SCAN, from cells of slightly less and more volume with the shape and atoms relaxed, at 0 K", "program": "dft", "known_error": "In our tests of r²SCAN on nine mostly stiff crystals without moments, the gap's dE/d ln V was on average 1.0 eV from the measured one and its dE/dP 7 meV per GPa, though a soft crystal's error per GPa can be many times that."}, "notes": ["The remaining notes are on the crystal's structure and ground state.", "The gap in r²SCAN is typically 20 to 30% too narrow, by our tests."], "structure": {"cell": {"a": 5.551, "b": 5.749, "c": 9.307, "alpha": 84.06, "beta": 76.61, "gamma": 87.33}, "sites": [["Cs", "2i", 0.0173, 0.152, 0.2862], ["Cs", "2i", 0.2876, 0.7329, 0.0168], ["Li", "2i", 0.1979, 0.5891, 0.421], ["Li", "2i", 0.4346, 0.1866, 0.4396], ["Si", "2i", 0.359, 0.3164, 0.7024], ["O", "2i", 0.149, 0.3589, 0.5994], ["O", "2i", 0.237, 0.2057, 0.8694], ["O", "2i", 0.4241, 0.8595, 0.3896], ["O", "2i", 0.4952, 0.4422, 0.2939]], "relaxed_in": "r²SCAN", "starting_structure": "a calculated one from the Materials Project"}, "values": {"gap_slope_with_pressure_meV_per_GPa": 181, "gap_slope_with_log_volume_eV": -7.28, "least_direct_gap_slope_with_log_volume_eV": -7.59, "hydrostatic_bulk_modulus_GPa": 40.1}, "ground_state": {"method": "r²SCAN", "program": "dft", "energy_above_hull_meV_per_atom": 0, "band_gap_eV": 4.65, "magnetic_order": "none"}, "notes_on_the_results": {"notes": ["With 2% less and more volume (steps of 0.02 in ln V), and the shape and atoms relaxed, the pressure changes by +0.84 and −0.77 GPa, which is a bulk modulus of 40.1 GPa. Each 1% of volume changes a by 0.12%, b by 0.18% and c by 0.62%, and the angles too.", "The r²SCAN gap changes by +143 meV when squeezed and by −148 meV when stretched, so dE/d ln V is −7.28 eV and dE/dP is 181.4 meV per GPa.", "The least direct gap changes by +148 meV when squeezed and by −155 meV when stretched, so its dE/d ln V is −7.59 eV and its dE/dP is 189.1 meV per GPa."]}, "run_times": {"this_property": ["r²SCAN relaxation in a fixed cell, 11 runs (18 atoms, 160 k-points): from 14 s (1 step) to 44 s (5 steps) on 16 vCPUs (AMD EPYC), summing to 4.6 min.", "r²SCAN single point with band energies, 3 runs (18 atoms): from 8 s (36 k-points, bands at 65 k-points) to 11 s (36 k-points, bands at 61 k-points) on 16 vCPUs (AMD EPYC), summing to 28 s.", "Together these used 82 vCPU-minutes."]}}